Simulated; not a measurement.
{"material": "amorphous Al₂Mg₂O₅ on Si₃Ge", "family": "amorphous insulators on silicon, germanium and other cubic channels", "design": {"channel": "Si3Ge", "host": "Mg", "guest": "Al", "share": 0.5, "nitrogen": 0}, "what": "one periodic stack of amorphous Al₂Mg₂O₅ and Si₃Ge(001), with two interfaces", "formula": "Al32Mg32Ge24O96Si64", "method": "A stack is periodic, with two abrupt interfaces on Si₃Ge(001), and has no native oxide, interlayer, hydrogen or fixed charge. The insulator has just enough extra anions to take the electrons of the faces' cut bonds. The channel is an unstrained, ordered cell of eight atoms, and not a random alloy. The insulator was melted and quenched between the faces by the learned potential PET-MAD, with every mass set to 25 u, under restraints that keep the channel whole, its back bonds free of anions, the anions apart and the film unpolarised. Then r²SCAN relaxed it for up to about eight steps at one k-point, with the channel's inner planes held, and lined up the two sides by the potentials at their atoms. The insulator's edges are medians over 6 cells of the glass alone, which PET-MAD quenched and r²SCAN relaxed. They are from PBE0 with 1/ε∞ of exact exchange, in one snapshot of PET-MAD's zero-point and 300 K vibrations. The channel's edges are HSE06's at r²SCAN's lattice, with the valence edge raised as spin–orbit coupling raises r²SCAN's. The code is our DFT code, but for the channel's lattice and spin–orbit shift and the glass's ε∞, which are VASP's.", "check_against_measurements": {"summary": "This method failed its check, against internal photoemission from one group on 12 channels and photoemission from seven groups on silicon. Between channels, a change in the insulator's conduction edge over the channel's valence edge was 0.68 eV off (root mean square), where 0.5 was allowed and predicting no change gives 0.70. A change of insulator was 0.69 eV off for electrons, against 0.64, and 0.87 for holes, against 0.92. Without silica, both were about twice as far off as predicting no change. Against internal photoemission, the conduction edges of insulators other than silica lay 0.5 eV too low on silicon, on average, and 0.5 eV too high on germanium. Barriers for holes were 0.7 eV too high on average, and Al₂O₃'s and HfO₂'s on silicon 0.9 to 2.3 eV too high. Nine of the alloy channels weren't compared, SiGe among them. The channel's gap, which the barrier for electrons subtracts, is unchecked, as are the density, the permittivity and the bonds.", "properties": {}}, "caveats": ["The potential feels no long-range field, and it sets where the ions near the interface end up, and so the interface's dipole. Melting eight pairs again in r²SCAN moved their mean barriers by up to 0.7 eV, and the standard errors leave that out.", "A stack has a gap if r²SCAN gives it over 0.3 eV at its one k-point. The others are averaged in, and the mean is unsound if they are the majority.", "By our own rule, a cell is partly crystallised if its cations' strongest Bragg peak is over half a perfect crystal's. Glassy ones have 0.15 to 0.4 of it, and some lie between.", "The hybrid's gaps of these glasses can miss those of real films by about 2 eV either way. Silica's is 9.9 eV against a measured 8.9 (Afanas'ev and Stesmans, 2000)."], "against_photoemission": "This very pair wasn't compared. In the check's Al₂O₃ on Si, the insulator's conduction edge over the channel's valence edge is 1.37 eV below the median of 4 series of measurements (whose values span 0.6 eV), and the barrier for holes is 1.87 eV above the median of 6 series of measurements (whose values span 1.0 eV). In the check's Al₂Hf₂O₇ on Si, the insulator's conduction edge over the channel's valence edge is 0.76 eV below one group's measured value, and the barrier for holes is 1.77 eV above one group's measured value. In the check's AlLaO₃ on Si, the insulator's conduction edge over the channel's valence edge is within 0.1 eV of one group's measured value, and the barrier for holes is 0.36 eV above what follows from that group's gap of the insulator. In the check's MgO on Si, the insulator's conduction edge over the channel's valence edge is 0.80 eV below one group's measured value, and the barrier for holes is 0.31 eV above what follows from that group's gap of the insulator. This design may miss by another amount.", "this_stack": {"electron_barrier_ev": 1.521, "hole_barrier_ev": 4.155, "r2scan_gap_at_one_k_point_ev": 0.776}, "mean_of_all_stacks": {"electron_barrier_ev": 1.688, "hole_barrier_ev": 3.988, "percent_with_a_gap": 100.0}, "partly_crystallised": false, "strongest_bragg_peak_of_the_cations": 0.182, "mean_atom_of_the_channel_faces": {"bonds_to_insulator_anions": 2.062, "bonds_to_insulator_cations": 0.188, "bonds_along_the_face": 0.0, "share_with_under_four_bonds": 0.0}, "largest_force_left_ev_angstrom": 0.071, "quench_ps": 13.8, "structure_from_learned_potential": {"lattice_angstrom": [[10.99, 0.0, 0.0], [0.0, 10.99, 0.0], [0.0, 0.0, 31.955]], "sites_fractional": [["Si", 0.9982, 0.9762, 0.4268], ["Si", 0.2656, 0.3029, 0.4331], ["Si", 0.0017, 0.5256, 0.424], ["Si", 0.2376, 0.699, 0.4342], ["Si", 0.5061, 0.0557, 0.4387], ["Si", 0.7545, 0.152, 0.4509], ["Si", 0.4927, 0.4867, 0.4333], ["Si", 0.7862, 0.7815, 0.4275], ["Ge", 0.1185, 0.3815, 0.3852], ["Si", 0.3717, 0.1481, 0.3914], ["Ge", 0.1446, 0.8626, 0.3908], ["Si", 0.3835, 0.6197, 0.3873], ["Ge", 0.6468, 0.3646, 0.3965], ["Si", 0.8742, 0.1184, 0.3893], ["Ge", 0.6178, 0.8898, 0.3953], ["Si", 0.8733, 0.6398, 0.382], ["Si", 0.9955, 0.2473, 0.3451], ["Ge", 0.258, 0.0061, 0.3469], ["Si", 0.0087, 0.7557, 0.3429], ["Ge", 0.2534, 0.5028, 0.3423], ["Si", 0.5068, 0.2599, 0.347], ["Ge", 0.746, 0.9996, 0.3447], ["Si", 0.5025, 0.7563, 0.347], ["Ge", 0.7458, 0.4988, 0.345], ["Si", 0.1236, 0.1264, 0.3009], ["Si", 0.3764, 0.3736, 0.3009], ["Si", 0.1236, 0.6264, 0.3009], ["Si", 0.3764, 0.8736, 0.3009], ["Si", 0.6236, 0.1264, 0.3009], ["Si", 0.8764, 0.3736, 0.3009], ["Si", 0.6236, 0.6264, 0.3009], ["Si", 0.8764, 0.8736, 0.3009], ["Si", 0.9986, 0.0014, 0.2589], ["Si", 0.2514, 0.2486, 0.2589], ["Si", 0.9986, 0.5014, 0.2589], ["Si", 0.2514, 0.7486, 0.2589], ["Si", 0.4986, 0.0014, 0.2589], ["Si", 0.7514, 0.2486, 0.2589], ["Si", 0.4986, 0.5014, 0.2589], ["Si", 0.7514, 0.7486, 0.2589], ["Ge", 0.1236, 0.3736, 0.2159], ["Si", 0.3764, 0.1264, 0.2159], ["Ge", 0.1236, 0.8736, 0.2159], ["Si", 0.3764, 0.6264, 0.2159], ["Ge", 0.6236, 0.3736, 0.2159], ["Si", 0.8764, 0.1264, 0.2159], ["Ge", 0.6236, 0.8736, 0.2159], ["Si", 0.8764, 0.6264, 0.2159], ["Si", 0.9986, 0.2486, 0.172], ["Ge", 0.2514, 0.0014, 0.172], ["Si", 0.9986, 0.7486, 0.172], ["Ge", 0.2514, 0.5014, 0.172], ["Si", 0.4986, 0.2486, 0.172], ["Ge", 0.7514, 0.0014, 0.172], ["Si", 0.4986, 0.7486, 0.172], ["Ge", 0.7514, 0.5014, 0.172], ["Si", 0.1236, 0.1264, 0.129], ["Si", 0.3764, 0.3736, 0.129], ["Si", 0.1236, 0.6264, 0.129], ["Si", 0.3764, 0.8736, 0.129], ["Si", 0.6236, 0.1264, 0.129], ["Si", 0.8764, 0.3736, 0.129], ["Si", 0.6236, 0.6264, 0.129], ["Si", 0.8764, 0.8736, 0.129], ["Si", 0.0039, 0.9982, 0.0863], ["Si", 0.2443, 0.2519, 0.0874], ["Si", 0.9973, 0.5022, 0.0826], ["Si", 0.2445, 0.7532, 0.0868], ["Si", 0.5044, 0.9989, 0.0884], ["Si", 0.7556, 0.2452, 0.0886], ["Si", 0.503, 0.501, 0.0883], ["Si", 0.7495, 0.7461, 0.0827], ["Ge", 0.1161, 0.3637, 0.0389], ["Si", 0.3842, 0.1337, 0.0508], ["Ge", 0.1173, 0.8702, 0.0388], ["Si", 0.3767, 0.6296, 0.0489], ["Ge", 0.6307, 0.3702, 0.0478], ["Si", 0.8855, 0.1295, 0.0454], ["Ge", 0.6141, 0.8723, 0.0404], ["Si", 0.8749, 0.6243, 0.0347], ["Si", 0.9817, 0.2492, 0.9922], ["Ge", 0.2824, 0.9943, 0.0069], ["Si", 0.966, 0.778, 0.9904], ["Ge", 0.274, 0.4856, 0.0053], ["Si", 0.4845, 0.2705, 0.0063], ["Ge", 0.7606, 0.0022, 0.0032], ["Si", 0.4691, 0.7581, 0.9993], ["Ge", 0.7616, 0.4601, 0.9947], ["Mg", 0.2579, 0.8001, 0.7058], ["O", 0.8844, 0.48, 0.8053], ["O", 0.0695, 0.1273, 0.6777], ["Al", 0.4438, 0.6091, 0.6093], ["Mg", 0.7285, 0.5921, 0.6347], ["Al", 0.7333, 0.4566, 0.7904], ["O", 0.746, 0.8035, 0.7644], ["Al", 0.7023, 0.5153, 0.8753], ["O", 0.6057, 0.1647, 0.4502], ["O", 0.6905, 0.1385, 0.6021], ["O", 0.5649, 0.2818, 0.6617], ["Al", 0.6842, 0.6867, 0.7242], ["O", 0.6518, 0.3969, 0.8336], ["Al", 0.6105, 0.7872, 0.5751], ["O", 0.4378, 0.0229, 0.483], ["O", 0.2426, 0.3129, 0.7263], ["O", 0.2539, 0.5578, 0.9574], ["O", 0.4311, 0.1617, 0.5938], ["Al", 0.8237, 0.2182, 0.7557], ["Mg", 0.2928, 0.5151, 0.7828], ["O", 0.8572, 0.2214, 0.4849], ["O", 0.0987, 0.7738, 0.6772], ["O", 0.4301, 0.0584, 0.82], ["Al", 0.4163, 0.571, 0.7029], ["Al", 0.1985, 0.1627, 0.7076], ["O", 0.3224, 0.1549, 0.6697], ["O", 0.729, 0.5473, 0.6944], ["Al", 0.1312, 0.9447, 0.7782], ["O", 0.8646, 0.8836, 0.99], ["O", 0.2088, 0.1508, 0.5588], ["Mg", 0.1966, 0.7482, 0.8291], ["Mg", 0.0987, 0.6302, 0.7419], ["O", 0.8151, 0.2141, 0.8904], ["Al", 0.3865, 0.3142, 0.7541], ["O", 0.211, 0.9329, 0.8267], ["O", 0.156, 0.7923, 0.7617], ["O", 0.0966, 0.4676, 0.8853], ["O", 0.6766, 0.0262, 0.8709], ["Mg", 0.8259, 0.0261, 0.5886], ["O", 0.7579, 0.6529, 0.8521], ["O", 0.0953, 0.8075, 0.5849], ["O", 0.8701, 0.339, 0.9768], ["Al", 0.6323, 0.6617, 0.5008], ["Al", 0.3075, 0.03, 0.8535], ["O", 0.7647, 0.0242, 0.4793], ["O", 0.7316, 0.4028, 0.5233], ["O", 0.5415, 0.0231, 0.6653], ["O", 0.3682, 0.8629, 0.9827], ["Mg", 0.3915, 0.0389, 0.7633], ["Al", 0.7082, 0.2765, 0.6308], ["Al", 0.3424, 0.8732, 0.6015], ["Mg", 0.0965, 0.2045, 0.5173], ["O", 0.2008, 0.5471, 0.5409], ["O", 0.1083, 0.5686, 0.6171], ["Mg", 0.9474, 0.3423, 0.8914], ["Al", 0.0212, 0.6499, 0.6552], ["O", 0.8421, 0.266, 0.6612], ["O", 0.1906, 0.2965, 0.4773], ["Mg", 0.4323, 0.1354, 0.9212], ["O", 0.6584, 0.4378, 0.9519], ["O", 0.7287, 0.3488, 0.7479], ["O", 0.3035, 0.9218, 0.547], ["O", 0.9608, 0.0558, 0.551], ["O", 0.2259, 0.9913, 0.6189], ["O", 0.0235, 0.5299, 0.6938], ["Mg", 0.0769, 0.9149, 0.6417], ["Mg", 0.8242, 0.9686, 0.7668], ["O", 0.0446, 0.1901, 0.9501], ["Al", 0.5115, 0.86, 0.6852], ["O", 0.5373, 0.1942, 0.9677], ["O", 0.1207, 0.5001, 0.7853], ["O", 0.4015, 0.9638, 0.8938], ["O", 0.2389, 0.3267, 0.621], ["Mg", 0.9421, 0.5898, 0.8607], ["O", 0.3744, 0.4002, 0.4474], ["O", 0.3487, 0.6618, 0.8058], ["Mg", 0.6772, 0.1998, 0.8468], ["O", 0.3756, 0.3616, 0.8075], ["O", 0.2176, 0.051, 0.7468], ["Mg", 0.397, 0.8581, 0.5016], ["Al", 0.8754, 0.3725, 0.5061], ["Al", 0.0219, 0.8509, 0.8974], ["O", 0.5397, 0.5323, 0.8821], ["Mg", 0.1184, 0.4633, 0.4949], ["O", 0.504, 0.9163, 0.59], ["Mg", 0.3029, 0.8381, 0.9231], ["O", 0.2364, 0.1543, 0.882], ["O", 0.036, 0.2765, 0.8345], ["Al", 0.6474, 0.477, 0.5602], ["Mg", 0.4916, 0.5102, 0.943], ["O", 0.3776, 0.8184, 0.6558], ["O", 0.999, 0.7527, 0.9427], ["O", 0.6804, 0.8167, 0.6836], ["O", 0.9589, 0.3046, 0.7478], ["Mg", 0.2005, 0.3258, 0.8589], ["O", 0.9493, 0.4673, 0.4682], ["O", 0.751, 0.077, 0.9544], ["Al", 0.9023, 0.0611, 0.5011], ["Mg", 0.1352, 0.9702, 0.5597], ["O", 0.5225, 0.557, 0.4795], ["O", 0.3053, 0.7225, 0.4789], ["O", 0.4285, 0.893, 0.7332], ["O", 0.4789, 0.489, 0.5705], ["Mg", 0.5378, 0.9486, 0.8524], ["O", 0.5172, 0.6888, 0.7164], ["O", 0.5326, 0.2548, 0.885], ["O", 0.8224, 0.0926, 0.7212], ["Al", 0.265, 0.1558, 0.6142], ["Mg", 0.444, 0.6676, 0.8574], ["Al", 0.5511, 0.057, 0.6101], ["O", 0.8415, 0.4772, 0.8953], ["Mg", 0.9512, 0.1089, 0.833], ["O", 0.9344, 0.9854, 0.8852], ["Al", 0.7956, 0.8431, 0.6452], ["O", 0.5539, 0.7872, 0.8254], ["O", 0.7427, 0.7089, 0.4682], ["O", 0.282, 0.0936, 0.9623], ["O", 0.5333, 0.7689, 0.5245], ["O", 0.4602, 0.4437, 0.7326], ["O", 0.6902, 0.6308, 0.5518], ["O", 0.468, 0.1849, 0.7386], ["O", 0.6651, 0.5948, 0.7739], ["O", 0.4061, 0.5134, 0.6514], ["O", 0.2665, 0.5965, 0.7173], ["O", 0.3327, 0.7029, 0.585], ["Al", 0.4767, 0.1584, 0.6849], ["Mg", 0.6154, 0.4058, 0.7067], ["Mg", 0.3664, 0.0886, 0.5365], ["Al", 0.9112, 0.1212, 0.6771], ["O", 0.8727, 0.7019, 0.6427], ["Mg", 0.8848, 0.4181, 0.7041], ["O", 0.9858, 0.9932, 0.7878], ["Mg", 0.1974, 0.444, 0.6785], ["O", 0.8951, 0.9787, 0.6456], ["Mg", 0.6813, 0.2585, 0.9344], ["Al", 0.6947, 0.7211, 0.8093], ["O", 0.9053, 0.8646, 0.4411], ["Mg", 0.1285, 0.4163, 0.5824], ["Al", 0.8003, 0.0543, 0.9025], ["Mg", 0.456, 0.7616, 0.7731], ["O", 0.6975, 0.4255, 0.6101], ["O", 0.0381, 0.0427, 0.4724], ["Mg", 0.4244, 0.3547, 0.6163], ["O", 0.3349, 0.4271, 0.8854], ["O", 0.1248, 0.5993, 0.4467], ["O", 0.4047, 0.3883, 0.9873], ["Mg", 0.3742, 0.593, 0.5202], ["O", 0.7377, 0.8724, 0.5941], ["O", 0.1495, 0.9333, 0.9183], ["O", 0.5105, 0.6794, 0.9604], ["O", 0.5783, 0.6859, 0.6183], ["Al", 0.4754, 0.3856, 0.8577], ["Al", 0.0103, 0.3864, 0.793], ["O", 0.0374, 0.742, 0.8579], ["Al", 0.1713, 0.6695, 0.5783], ["O", 0.7916, 0.1431, 0.802], ["Al", 0.1579, 0.0915, 0.9271], ["Al", 0.2288, 0.5421, 0.9034], ["O", 0.0132, 0.3576, 0.5374], ["O", 0.2867, 0.6905, 0.8873]]}, "structure_after_r2scan": {"lattice_angstrom": [[10.99, 0.0, 0.0], [0.0, 10.99, 0.0], [0.0, 0.0, 31.955]], "sites_fractional": [["Si", 0.9959, 0.9691, 0.4261], ["Si", 0.266, 0.2974, 0.4295], ["Si", 0.9995, 0.5202, 0.4215], ["Si", 0.2355, 0.6921, 0.4318], ["Si", 0.5031, 0.0469, 0.436], ["Si", 0.7514, 0.1417, 0.4482], ["Si", 0.4919, 0.4815, 0.43], ["Si", 0.7835, 0.7754, 0.4269], ["Ge", 0.1167, 0.3772, 0.3834], ["Si", 0.373, 0.1443, 0.3892], ["Ge", 0.1452, 0.8601, 0.3907], ["Si", 0.3828, 0.6162, 0.3859], ["Ge", 0.6513, 0.3614, 0.3966], ["Si", 0.8748, 0.1105, 0.3884], ["Ge", 0.6163, 0.8846, 0.3948], ["Si", 0.8713, 0.637, 0.3809], ["Si", 0.9926, 0.2434, 0.3443], ["Ge", 0.257, 0.0045, 0.3459], ["Si", 0.0077, 0.7545, 0.3427], ["Ge", 0.2516, 0.5012, 0.3413], ["Si", 0.5088, 0.2604, 0.3463], ["Ge", 0.7446, 0.9963, 0.3439], ["Si", 0.5008, 0.7538, 0.3459], ["Ge", 0.7443, 0.4971, 0.3441], ["Si", 0.1236, 0.1264, 0.3009], ["Si", 0.3764, 0.3736, 0.3009], ["Si", 0.1236, 0.6264, 0.3009], ["Si", 0.3764, 0.8736, 0.3009], ["Si", 0.6236, 0.1264, 0.3009], ["Si", 0.8764, 0.3736, 0.3009], ["Si", 0.6236, 0.6264, 0.3009], ["Si", 0.8764, 0.8736, 0.3009], ["Si", 0.9986, 0.0014, 0.2589], ["Si", 0.2514, 0.2486, 0.2589], ["Si", 0.9986, 0.5014, 0.2589], ["Si", 0.2514, 0.7486, 0.2589], ["Si", 0.4986, 0.0014, 0.2589], ["Si", 0.7514, 0.2486, 0.2589], ["Si", 0.4986, 0.5014, 0.2589], ["Si", 0.7514, 0.7486, 0.2589], ["Ge", 0.1236, 0.3736, 0.2159], ["Si", 0.3764, 0.1264, 0.2159], ["Ge", 0.1236, 0.8736, 0.2159], ["Si", 0.3764, 0.6264, 0.2159], ["Ge", 0.6236, 0.3736, 0.2159], ["Si", 0.8764, 0.1264, 0.2159], ["Ge", 0.6236, 0.8736, 0.2159], ["Si", 0.8764, 0.6264, 0.2159], ["Si", 0.9986, 0.2486, 0.172], ["Ge", 0.2514, 0.0014, 0.172], ["Si", 0.9986, 0.7486, 0.172], ["Ge", 0.2514, 0.5014, 0.172], ["Si", 0.4986, 0.2486, 0.172], ["Ge", 0.7514, 0.0014, 0.172], ["Si", 0.4986, 0.7486, 0.172], ["Ge", 0.7514, 0.5014, 0.172], ["Si", 0.1236, 0.1264, 0.129], ["Si", 0.3764, 0.3736, 0.129], ["Si", 0.1236, 0.6264, 0.129], ["Si", 0.3764, 0.8736, 0.129], ["Si", 0.6236, 0.1264, 0.129], ["Si", 0.8764, 0.3736, 0.129], ["Si", 0.6236, 0.6264, 0.129], ["Si", 0.8764, 0.8736, 0.129], ["Si", 0.0056, 0.9959, 0.0868], ["Si", 0.2451, 0.2502, 0.0864], ["Si", 0.9986, 0.4999, 0.0827], ["Si", 0.2458, 0.7504, 0.0862], ["Si", 0.5047, 0.9975, 0.0885], ["Si", 0.7566, 0.2441, 0.0891], ["Si", 0.5023, 0.5, 0.088], ["Si", 0.7486, 0.7453, 0.083], ["Ge", 0.1149, 0.3625, 0.0371], ["Si", 0.3831, 0.1279, 0.05], ["Ge", 0.1158, 0.8664, 0.0384], ["Si", 0.3762, 0.6264, 0.047], ["Ge", 0.6263, 0.3632, 0.0483], ["Si", 0.8856, 0.1257, 0.0465], ["Ge", 0.6118, 0.8696, 0.04], ["Si", 0.8749, 0.6224, 0.0359], ["Si", 0.9754, 0.2458, 0.9928], ["Ge", 0.2775, 0.9903, 0.0069], ["Si", 0.9641, 0.7717, 0.9908], ["Ge", 0.2766, 0.4789, 0.0032], ["Si", 0.4853, 0.2599, 0.005], ["Ge", 0.7654, 0.9937, 0.0058], ["Si", 0.4663, 0.7577, 0.9978], ["Ge", 0.7546, 0.4628, 0.9974], ["Mg", 0.2399, 0.7862, 0.7016], ["O", 0.8676, 0.4742, 0.8027], ["O", 0.0526, 0.1216, 0.6751], ["Al", 0.4334, 0.5927, 0.6059], ["Mg", 0.717, 0.5772, 0.6331], ["Al", 0.7157, 0.4464, 0.7887], ["O", 0.7319, 0.7899, 0.7629], ["Al", 0.6809, 0.5077, 0.8745], ["O", 0.6029, 0.1557, 0.4477], ["O", 0.6776, 0.1239, 0.5994], ["O", 0.5501, 0.2659, 0.6579], ["Al", 0.6672, 0.6728, 0.7222], ["O", 0.6365, 0.3922, 0.8331], ["Al", 0.6001, 0.7732, 0.574], ["O", 0.4339, 0.011, 0.4798], ["O", 0.228, 0.3045, 0.7207], ["O", 0.2803, 0.5335, 0.951], ["O", 0.4191, 0.1461, 0.5905], ["Al", 0.8054, 0.2033, 0.7571], ["Mg", 0.2735, 0.4891, 0.8052], ["O", 0.8528, 0.21, 0.4824], ["O", 0.0822, 0.7659, 0.6734], ["O", 0.4148, 0.0484, 0.8181], ["Al", 0.4011, 0.5598, 0.6989], ["Al", 0.184, 0.1535, 0.704], ["O", 0.3066, 0.1397, 0.6657], ["O", 0.7162, 0.5333, 0.6932], ["Al", 0.1167, 0.9365, 0.7759], ["O", 0.8636, 0.8778, 0.9862], ["O", 0.1985, 0.1354, 0.5539], ["Mg", 0.1773, 0.7461, 0.8284], ["Mg", 0.1003, 0.6093, 0.7429], ["O", 0.7981, 0.2048, 0.8916], ["Al", 0.3723, 0.3111, 0.748], ["O", 0.1975, 0.9266, 0.8244], ["O", 0.14, 0.7824, 0.7599], ["O", 0.0784, 0.4532, 0.8923], ["O", 0.6324, 0.031, 0.8824], ["Mg", 0.8128, 0.0103, 0.5877], ["O", 0.7353, 0.6456, 0.8511], ["O", 0.0876, 0.7926, 0.581], ["O", 0.8593, 0.3332, 0.977], ["Al", 0.6298, 0.6501, 0.4995], ["Al", 0.2918, 0.0253, 0.8522], ["O", 0.7594, 0.0134, 0.4764], ["O", 0.7269, 0.3897, 0.5208], ["O", 0.5273, 0.0095, 0.6629], ["O", 0.361, 0.8582, 0.9815], ["Mg", 0.3752, 0.0308, 0.7611], ["Al", 0.6942, 0.2607, 0.6286], ["Al", 0.3306, 0.8601, 0.5987], ["Mg", 0.0933, 0.193, 0.5112], ["O", 0.193, 0.5335, 0.5387], ["O", 0.0969, 0.5542, 0.6158], ["Mg", 0.9288, 0.3359, 0.8928], ["Al", 0.0085, 0.6367, 0.6545], ["O", 0.8239, 0.2522, 0.6611], ["O", 0.1913, 0.2885, 0.4738], ["Mg", 0.475, 0.106, 0.9155], ["O", 0.6535, 0.4412, 0.9541], ["O", 0.7117, 0.3344, 0.7478], ["O", 0.2961, 0.9088, 0.5438], ["O", 0.9477, 0.0348, 0.5504], ["O", 0.2111, 0.9789, 0.6146], ["O", 0.0109, 0.5176, 0.6934], ["Mg", 0.0621, 0.9012, 0.6367], ["Mg", 0.8133, 0.9512, 0.765], ["O", 0.0344, 0.1875, 0.9498], ["Al", 0.4958, 0.8475, 0.6837], ["O", 0.5429, 0.1917, 0.9652], ["O", 0.1092, 0.4809, 0.7871], ["O", 0.3844, 0.9532, 0.8916], ["O", 0.227, 0.3106, 0.6161], ["Mg", 0.9152, 0.5857, 0.8587], ["O", 0.3729, 0.3954, 0.4438], ["O", 0.3266, 0.6527, 0.806], ["Mg", 0.6568, 0.2, 0.8492], ["O", 0.3846, 0.3501, 0.8009], ["O", 0.2007, 0.0424, 0.7439], ["Mg", 0.3944, 0.8464, 0.4996], ["Al", 0.8702, 0.3619, 0.5028], ["Al", 0.0021, 0.8413, 0.8978], ["O", 0.5175, 0.5215, 0.8824], ["Mg", 0.1136, 0.4516, 0.4922], ["O", 0.4936, 0.9019, 0.5874], ["Mg", 0.2828, 0.837, 0.923], ["O", 0.209, 0.1438, 0.8794], ["O", 0.0102, 0.2692, 0.8363], ["Al", 0.6409, 0.462, 0.5578], ["Mg", 0.4856, 0.5114, 0.9453], ["O", 0.3635, 0.8094, 0.653], ["O", 0.9985, 0.7393, 0.9433], ["O", 0.6656, 0.8028, 0.6819], ["O", 0.9412, 0.2899, 0.7492], ["Mg", 0.1682, 0.3119, 0.8643], ["O", 0.9454, 0.4574, 0.4648], ["O", 0.7535, 0.076, 0.9583], ["Al", 0.8941, 0.0492, 0.5005], ["Mg", 0.1263, 0.9547, 0.5554], ["O", 0.5207, 0.5481, 0.4766], ["O", 0.3014, 0.7118, 0.4769], ["O", 0.4143, 0.8833, 0.7315], ["O", 0.4717, 0.4748, 0.5668], ["Mg", 0.5209, 0.9386, 0.8494], ["O", 0.5009, 0.678, 0.7139], ["O", 0.5016, 0.2491, 0.8798], ["O", 0.8091, 0.0796, 0.7218], ["Al", 0.2522, 0.1415, 0.61], ["Mg", 0.4242, 0.6627, 0.8579], ["Al", 0.5386, 0.0423, 0.6079], ["O", 0.8212, 0.4685, 0.8933], ["Mg", 0.9315, 0.0955, 0.834], ["O", 0.9002, 0.9659, 0.8842], ["Al", 0.7826, 0.8285, 0.6444], ["O", 0.5353, 0.7779, 0.8228], ["O", 0.7401, 0.7026, 0.4676], ["O", 0.271, 0.0836, 0.9617], ["O", 0.5279, 0.7546, 0.523], ["O", 0.4512, 0.4308, 0.7245], ["O", 0.6848, 0.6155, 0.5504], ["O", 0.4488, 0.175, 0.7346], ["O", 0.6459, 0.5832, 0.7723], ["O", 0.3896, 0.4991, 0.6471], ["O", 0.251, 0.594, 0.709], ["O", 0.3237, 0.6885, 0.5819], ["Al", 0.4598, 0.144, 0.6817], ["Mg", 0.6058, 0.3882, 0.7034], ["Mg", 0.3581, 0.0754, 0.5335], ["Al", 0.8955, 0.1085, 0.6769], ["O", 0.8598, 0.6871, 0.641], ["Mg", 0.8733, 0.4044, 0.7044], ["O", 0.9713, 0.9843, 0.7876], ["Mg", 0.1855, 0.4379, 0.675], ["O", 0.8799, 0.9657, 0.6452], ["Mg", 0.7041, 0.2598, 0.944], ["Al", 0.6748, 0.7095, 0.8069], ["O", 0.9043, 0.8567, 0.44], ["Mg", 0.1182, 0.4031, 0.5794], ["Al", 0.7772, 0.0465, 0.905], ["Mg", 0.4315, 0.7477, 0.7707], ["O", 0.6879, 0.4101, 0.608], ["O", 0.0332, 0.0357, 0.4722], ["Mg", 0.4109, 0.3393, 0.6136], ["O", 0.3012, 0.4391, 0.8664], ["O", 0.1216, 0.5935, 0.444], ["O", 0.4061, 0.3787, 0.9882], ["Mg", 0.3691, 0.5826, 0.5181], ["O", 0.727, 0.8568, 0.593], ["O", 0.1272, 0.9301, 0.9167], ["O", 0.5112, 0.6835, 0.9581], ["O", 0.5665, 0.6697, 0.6161], ["Al", 0.4588, 0.3782, 0.8524], ["Al", 0.9911, 0.3745, 0.7934], ["O", 0.0178, 0.7329, 0.8576], ["Al", 0.1619, 0.6541, 0.5766], ["O", 0.7691, 0.1296, 0.804], ["Al", 0.1476, 0.0861, 0.9272], ["Al", 0.2117, 0.5385, 0.9014], ["O", 0.0083, 0.3442, 0.5332], ["O", 0.2646, 0.6892, 0.8871]]}, "definitions": "The barrier for holes is the channel's valence edge less the insulator's, and that for electrons is the insulator's conduction edge less the channel's. By our own rule, the glass's valence edge passes over one filled level for every 20 anions, which in oxides usually puts it 0.2 to 0.7 eV under the highest, and with nitrogen can put it further. Its conduction edge passes over up to as many empty levels that are spread over fewer than ten atoms.", "run_times": ["r²SCAN and HSE06 on the channel's crystal in our DFT code (8 atoms): 120 s on 16 vCPUs (Intel Xeon).", "melt, quench and vibrations of the glass with PET-MAD, 6 runs (126 atoms): 1,269 to 2,663 s each on 4 vCPUs (AMD EPYC, Intel Xeon).", "r²SCAN relaxation of the glass in our DFT code, 6 runs (126 atoms): 90 to 244 s each on 16 vCPUs (AMD EPYC, Intel Xeon).", "levels of the glass in our DFT code, once with HSE06 and twice with dielectric-dependent PBE0, 6 runs (126 atoms): 185 to 324 s each on 16 vCPUs (AMD EPYC).", "melt and quench of the insulator on the channel with PET-MAD, 10 runs (248 atoms): 538 to 3,860 s each on 16 vCPUs (AMD EPYC, Intel Xeon).", "r²SCAN relaxation of the stack in our DFT code, 10 runs (248 atoms): 122 to 525 s each on 16 vCPUs (AMD EPYC, Intel Xeon)."]}